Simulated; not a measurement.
{"formula": "Mn3FeB4", "space_group": "Pm", "property": "surface energy and work function", "of": {"face": "(0 0 1)", "terminations": ["Mn, with B at 0.77 Å, B at 1.14 Å, Mn at 1.93 Å and Fe at 2.75 Å beneath it as cut", "Mn, with B at 0.76 Å, B at 1.14 Å and Fe at 1.91 Å beneath it as cut"]}, "method": {"name": "r²SCAN on a slab", "program": "dft", "known_error": "In our r²SCAN tests on four faces of Fe and Ni, work functions were 0.25 to 1.0 eV too low, and Fe's mean surface energy matched measurement; other magnets' are untested."}, "notes": ["The slab was started in the crystal's magnetic order, and no other was tried at the face.", "The surface stress is rough: in our test on one face of a metal, it went from 0.8 to 1.9 N/m with the mesh and the thickness.", "The moments are sizes, for each element's outermost atoms, however deep those lie. Each is within a sphere whose radius is about 0.4 of its atom's shortest bond, so a change in that bond at the face changes the value by that alone.", "The cut breaks 49.8 Mn–B (2.17 to 2.20 Å), 41.5 Mn–Mn (2.65 to 2.96 Å) and 8.3 Mn–Fe (2.94 Å) bonds per nm², for the two new faces together.", "The slab's two sides differ, so its energy and stress are their means, and any pair of numbers is in the order of the terminations.", "The slab is bare and stoichiometric. A learned potential (PET-OMat) chose its cut and starting positions, from which r²SCAN relaxed it, with its middle held. A reconstruction may have been missed, and no other thickness was tried.", "The remaining notes are on the crystal's structure and ground state.", "r²SCAN puts the magnetic metals Cr, Fe and Co too low in energy beside many of their compounds, so one that has been made can seem unstable, most of all where that element is among its competing phases.", "r²SCAN can give a metal moments that are too large, or that the real one lacks, and can choose the wrong order."], "values": {"mean_surface_energy_J_per_m2": 2.99, "work_function_eV": [3.38, 3.52], "mean_tensile_surface_stress_averaged_over_directions_N_per_m": -0.1, "outer_atoms_move_out_from_slab_middle_A": [{"Mn": -0.14}, {"Mn": -0.12}], "moment_within_spheres_of_topmost_atoms_μB": [{"Mn": 3.04, "Fe": 1.97}, {"Mn": 3.06, "Fe": 1.72}], "their_moment_within_spheres_in_the_crystal_μB": [{"Mn": 2.02, "Fe": 2.01}, {"Mn": 2.26, "Fe": 2.01}]}, "structure": {"cell": {"a": 4.091, "b": 2.943, "c": 5.496, "beta": 90.03}, "sites": [["Mn", "1a", 0, 0, 0], ["Mn", "1a", 0.2561, 0, 0.4961], ["Mn", "1b", 0.4995, 0.5, 0.848], ["Fe", "1b", 0.7565, 0.5, 0.3484], ["B", "1a", 0.4948, 0, 0.1378], ["B", "1a", 0.7616, 0, 0.6402], ["B", "1b", 0.2639, 0.5, 0.2076], ["B", "1b", 0.9944, 0.5, 0.7077]], "relaxed_in": "r²SCAN", "starting_structure": "a calculated one from the Open Quantum Materials Database", "slab": {"atoms": 16, "thickness_A": 11.0, "surface_cell": {"a": 2.94, "b": 4.09, "gamma": 90.0}}}, "ground_state": {"method": "r²SCAN", "program": "dft", "energy_above_hull_meV_per_atom": 3, "magnetic_order": "ferromagnetic"}, "notes_on_the_results": {"notes": ["Another cut of this face gives 3.06 J/m², as the mean of its two sides."]}, "run_times": {"this_property": ["The learned potential PET-OMat, first guess at the structure, which DFT may not use (8 atoms): 9 s on 4 vCPUs (AMD EPYC).", "The learned potential PET-OMat, screening and relaxations of candidate slabs, 3 runs (at most 96 atoms): from 48 s (1 face) to 4.5 min (15 faces) on 16 vCPUs (AMD EPYC), summing to 6.2 min.", "r²SCAN relaxation in a fixed cell, 5 runs (spin-polarised, cell with vacuum): from 38 s (16 atoms, 117 k-points, 5 steps) to 6.6 min (48 atoms, 52 k-points, 6 steps) on 16 vCPUs (Intel Xeon), summing to 14 min.", "r²SCAN single point, 9 runs (spin-polarised): from 57 s (8 atoms, 3,040 k-points) to 6.9 min (48 atoms, 98 k-points, cell with vacuum) on 16 vCPUs (Intel Xeon), summing to 23 min.", "Together these used 12 vCPU-hours.", "These runs were for 5 cuts of its faces together."]}}